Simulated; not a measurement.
{"formula": "CsPuCl14", "space_group": "C2", "property": "orbital make-up of the electronic states", "method": {"name": "r²SCAN+rVV10, with Löwdin's projections of the states", "program": "our DFT code", "known_error": "In our tests on 61 crystals, our DFT code and VASP agreed within 0.05 eV on a centre and 1 point on a share nine times in ten, but another choice of orbitals often changes a share by 10 to 60% of itself, and typically moves a centre by 0.1 eV, or by 0.3 for an early metal's d and 0.7 for a metal's p."}, "notes": ["Our DFT code projects the states on free atoms' orbitals, made orthogonal by Löwdin's method, and our own script averages over energy, so counts and shares are approximate.", "A shell's centre is the mean energy of the middle 80% of its filled states, over all its element's atoms, and its marks are the means around their 10% and 90% points. Its count includes its share of the bonds, so a formally empty shell has one too.", "Energies are from the Fermi level, and states are counted down to −12 eV, or −17 for Cs 5p, Pu 6d and Cl 3p. A shell may have gaps between its marks, so its centre is a mean and needn't be a level. Weight in a distant band can pull a mark far out, and the centre too.", "In reality the 5f states of Pu are much changed by spin–orbit coupling and by correlation, which are left out, so their figures are only a rough guide.", "Densities of states are of both spins, and are converged to about 5%, except beside narrow peaks and in dips. Those at the Fermi level are averaged over about 0.1 eV, so beside a steep edge they take in its tail.", "The empty d shell of Cs isn't projected on, though those of Ca, Sr and Ba are. So the other atoms' figures take in part of that weight, and can read up to about a fifth higher than they would beside one of those three.", "The rest of the states lies in shells that aren't named, such as most elements' outer s, or in no orbital, as between the atoms. Most metals' empty p shells aren't projected on, so their neighbours' counts and shares take in part of that weight.", "The d shell of Pu is wide enough to take in part of the neighbours' states, so its weight in the filled states and at the Fermi level can be too high.", "These states are calculated without spin–orbit coupling, which would split Cs 5p.", "The remaining notes are on the crystal's structure and ground state.", "A partly filled 5f shell has several states in r²SCAN, and a calculation can end in one that is up to 0.1 eV per atom above the lowest, with another gap and another ranking of the magnetic orders.", "r²SCAN+rVV10 can give a metal moments that are too large, or that the real one lacks, and can choose the wrong order."], "caution": "The crystal's structure or ground state is in some doubt; see the notes after the results.", "values": {"filled_shells": {"Cs 5p": {"electrons_per_atom": 6.0, "centre_eV": -6.28, "lower_mark_eV": -6.3, "upper_mark_eV": -5.4}, "Pu 6d": {"electrons_per_atom": 2.5, "centre_eV": null, "lower_mark_eV": null, "upper_mark_eV": -2.1}, "Pu 5f": {"electrons_per_atom": 4.8, "centre_eV": -1.64, "lower_mark_eV": -2.2, "upper_mark_eV": -0.5}, "Cl 3p": {"electrons_per_atom": 5.1, "centre_eV": -1.97, "lower_mark_eV": -4.5, "upper_mark_eV": -0.4}}, "states_at_the_fermi_level_per_eV_per_atom": 0.21, "mean_states_per_eV_per_atom_in_ranges_from_the_fermi_level": {"−1.5 to 0 eV": 1.21, "−0.3 to 0 eV": 0.76, "0 to 0.3 eV": 0.092, "0 to 1.5 eV": 0.26}, "shares_at_the_fermi_level_percent": {"Cl 3p": 96, "Pu 5f": 3, "the rest": 1}, "states_at_the_fermi_level_per_eV_per_atom_of_its_element": {"Pu 6d": 0.005, "Pu 5f": 0.1, "Cl 3p": 0.23}}, "structure": {"cell": {"a": 9.288, "b": 14.278, "c": 7.409, "beta": 100.44}, "sites": [["Cs", "2a", 0, 0, 0], ["Pu", "2a", 0, 0.6721, 0], ["Cl", "2b", 0, -0.054, 0.5], ["Cl", "2b", 0, 0.4494, 0.5], ["Cl", "4c", 0.055, 0.2297, 0.7979], ["Cl", "4c", 0.104, 0.6748, 0.3326], ["Cl", "4c", 0.1288, 0.1803, 0.3586], ["Cl", "4c", 0.1843, 0.7964, 0.9499], ["Cl", "4c", 0.1584, 0.5408, 0.9319], ["Cl", "4c", 0.2546, 0.9144, 0.4916]], "relaxed_in": "r²SCAN+rVV10", "starting_structure": "a calculated one from the Alexandria database"}, "ground_state": {"method": "r²SCAN+rVV10", "program": "our DFT code", "energy_above_hull_meV_per_atom": 114, "magnetic_order": "ferromagnetic", "kind_of_order_is_decided_in_this_method": false}, "notes_on_the_results": {"notes": ["Part of Pu 6d lies far down, among the s bands, which pull its lower mark down to −14.2 eV, and can pull its centre too, which comes out at −5.43 eV, so neither is given as a value.", "Within 1.5 eV of the Fermi level the density of states, per eV and atom and averaged over about 0.1 eV, is highest (1.84) at the lower end of that range. Within 1.5 eV of the Fermi level it is lowest (0.053) at +0.55 eV.", "The remaining notes are on the crystal's structure and ground state.", "The crystal's relaxation moved far from the starting structure.", "The ground state's moments on plutonium are the spins alone, without the orbital moments that spin–orbit coupling brings. The real moments on plutonium, and their order, may be quite different, or they may vanish.", "The magnetic order is undecided, since the lowest states are too close to rank with confidence.", "r²SCAN puts the filled 5f levels of plutonium too high and the empty ones too low, which can close a gap, and then makes its magnetic order unreliable. Such salts are usually insulators, so the real crystal may well have a gap."]}, "run_times": {"this_property": ["Our DFT code, r²SCAN+rVV10 single point with density of states, 2 runs (16 atoms, 9×9×9 k-mesh for the density of states, spin-polarised): 5.9 min (5×5×5 k-mesh) and 10 min (392 k-points) on 16 vCPUs (Intel Xeon)."]}}